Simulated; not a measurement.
{"formula": "In2SnSbTe4", "space_group": "P2/m", "property": "relaxed structure and formation energy", "method": {"name": "r²SCAN+rVV10", "program": "dft"}, "notes": ["A learned potential took the relaxation's first steps, and DFT finished it. No distortion of lower symmetry was looked for, except any that an order of spins or orbitals brings, so the crystal may be unstable against one.", "The values with spin–orbit coupling rest on a further run, with no atom moved. All the others leave it out.", "The hull is built from a list of measured and predicted phases of these elements, in the same method. Most of those were relaxed by a learned potential and then loosely by DFT, which in a few left the potential's cell as it was.", "The states at the Fermi level are averaged over about 0.1 eV.", "A label such as In1 counts that element's sites, in the structure's order.", "Our list of phases has no other structure of this formula, so none was compared."], "structure": {"cell": {"a": 7.661, "b": 4.415, "c": 7.712, "beta": 109.12}, "sites": [["In", "1a", 0, 0, 0], ["In", "1e", 0.5, 0.5, 0], ["Sn", "1f", 0, 0.5, 0.5], ["Sb", "1g", 0.5, 0, 0.5], ["Te", "2m", 0.2514, 0, 0.75], ["Te", "2n", 0.254, 0.5, 0.2535]], "relaxed_in": "r²SCAN+rVV10", "before_relaxation": {"source": "a calculated one from the Alexandria database", "space_group": "P2/m", "cell": {"a": 7.771, "b": 4.472, "c": 7.842, "beta": 109.24}, "sites": [["In", "1a", 0, 0, 0], ["In", "1e", 0.5, 0.5, 0], ["Sn", "1f", 0, 0.5, 0.5], ["Sb", "1g", 0.5, 0, 0.5], ["Te", "2m", 0.2528, 0, 0.7459], ["Te", "2n", 0.2563, 0.5, 0.2579]]}}, "values": {"formation_energy_eV_per_atom": -0.264, "energy_above_hull_meV_per_atom": 69, "cohesive_energy_eV_per_atom": 2.96, "band_gap_eV": 0.0, "states_at_fermi_level_per_eV_per_atom": 0.37, "unenhanced_sommerfeld_coefficient_mJ_per_K2_per_mol_of_atoms": 0.86, "density_g_per_cm3": 6.61, "volume_Å3_per_atom": 30.8, "magnetic_order": "none", "formation_energy_with_spin_orbit_eV_per_atom": -0.256, "band_gap_with_spin_orbit_eV": 0.0, "states_at_fermi_level_with_spin_orbit_per_eV_per_atom": 0.37, "dimensions_of_bonding": 3, "is_polar": false, "nearest_neighbours_Å": {"Sb–Te": 3.11, "In–Te": 3.13, "Sn–Te": 3.13}, "neighbours": {"In1": "6 Te (2 at 3.14 and 4 at 3.16 Å) [InTe₆ octahedron]", "In2": "6 Te at 3.13 Å [InTe₆ octahedron]", "Sn": "6 Te (2 at 3.13 and 4 at 3.14 Å) [SnTe₆ octahedron]", "Sb": "6 Te (4 at 3.11 and 2 at 3.12 Å) [SbTe₆ octahedron]", "Te1": "1 Sb at 3.12 Å, 3 In (2 at 3.13 and 1 at 3.14 Å) and 2 Sn at 3.14 Å", "Te2": "2 Sb at 3.11 Å, 3 In (1 at 3.13 and 2 at 3.16 Å) and 1 Sn at 3.13 Å"}, "lowest_mixture_of_other_formulas": [{"formula": "In2Te3", "space_group": "Cc", "share_of_atoms": 0.625, "formation_energy_eV_per_atom": -0.42, "structure_is_from": "our own calculations"}, {"formula": "SnTe", "space_group": "Fm-3m", "share_of_atoms": 0.25, "formation_energy_eV_per_atom": -0.283, "structure_is_from": "the Materials Project"}, {"formula": "Sb", "share_of_atoms": 0.125}], "energy_above_that_mixture_meV_per_atom": 69}, "notes_on_the_results": {"notes": ["Through its 6 Te, In1 shares edges with 6 In, 4 Sn and 2 Sb, and corners with 6 Sb. Through its 6 Te, In2 shares edges with 6 In, 2 Sn and 4 Sb, and corners with 6 Sn. Through its 6 Te, Sn shares edges with 6 In, 2 Sn and 4 Sb, and corners with 6 In. Through its 6 Te, Sb shares edges with 6 In, 4 Sn and 2 Sb, and corners with 6 In.", "The formation energy is relative to fcc In, grey Sn, rhombohedral Sb and trigonal Te.", "No moments survive from a start with parallel spins."], "on_the_method": {"known_error": "On compounds with a large volume per atom in our tests, it missed measured formation enthalpies by 0.06 eV per atom and volumes by 1.7% on average. Its competing phases and elements may have used any of our builds. Put on one zero, their energies agreed within 0.13 meV per atom in nine of ten, but about one magnetic run in fifty ended in another state."}}, "run_times": {"relaxation_and_ground_state": ["The learned potential PET-MAD, first guess at the structure, which DFT may not use (8 atoms): 15 s on 4 vCPUs (AMD EPYC).", "r²SCAN+rVV10 single point, 2 runs (8 atoms): 13 s (140 k-points, light settings) and 14 s (36 k-points, spin-polarised) on 4 vCPUs (AMD EPYC).", "r²SCAN+rVV10 single point, 2 runs (8 atoms): 7 s (140 k-points, spin-polarised, light settings) and 11 s (384 k-points) on 16 vCPUs (AMD EPYC).", "r²SCAN+rVV10 relaxation (8 atoms, 144 k-points, 5 steps): 11 s on 16 vCPUs (AMD EPYC).", "r²SCAN+rVV10 single point with band energies (8 atoms, 200 k-points, bands at 265 k-points): 11 s on 16 vCPUs (AMD EPYC).", "r²SCAN+rVV10 single point with density of states (8 atoms, 80 k-points, 640-point k-mesh for the density of states): 11 s on 16 vCPUs (AMD EPYC).", "r²SCAN+rVV10+SOC single point with density of states (8 atoms, 80 k-points, 640-point k-mesh for the density of states): 39 s on 16 vCPUs (AMD EPYC).", "Together these used 27 vCPU-minutes."]}}